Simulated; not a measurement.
{"material": "amorphous Dy₀.₉Si₀.₁O₁.₅₅ on 4H-SiC", "family": "amorphous insulators on GaN and silicon carbide", "design": {"channel": "4H-SiC", "host": "Dy", "guest": "Si", "share": 0.1, "nitrogen": 0}, "what": "band alignment of amorphous Dy₀.₉Si₀.₁O₁.₅₅ on 4H-SiC(0001)", "method": "The line-up is the mean of 10 stacks in r²SCAN, and the insulator's edges are the median of 6 vibrating cells in dielectric-dependent PBE0. All were quenched with the learned potential PET-MAD. The channel's edges are HSE06's, with spin–orbit coupling. The code is our DFT code, but for the channel's lattice and spin–orbit shift and the permittivity, which are VASP's. The interfaces are abrupt, with no interlayer. A stack has a gap if r²SCAN gives it over 0.3 eV at its one k-point. The others are averaged in, and the barriers are unsound if they are the majority. The optical permittivity is from r²SCAN in VASP.", "check_against_measurements": {"summary": "Barriers for holes were compared with 18 photoemission values from three groups, mostly of simple oxides on GaN. A change of insulator within one group's values was 0.63 eV off, against 1.03 eV for predicting no change, but among the metal oxides alone it was hardly better than predicting no change. Barriers for electrons failed the same check (1.6 eV off, no better than no change), and oxynitrides, the interface's own dipole and the other properties are unchecked.", "properties": {"barrier for holes": {"bar": "missed, with an error in a change of 0.63 eV, where 0.5 was allowed and predicting no change gives 1.03", "least_change_taken_as_resolved": "0.65 eV"}}, "failed": {"barrier for electrons": "an error in a change of 1.63 eV, against a bar of 0.50 and 1.60 for predicting no change"}}, "known_limit": "Against 12 measured cases on GaN and SiC, ten of this method's conduction edges were within about 0.8 eV, as often high as low. MgO's was about 3 eV too low, and that of an oxide of Al and Ti 1.5 eV too high. So a change in the barrier for electrons between insulators was no better than predicting none. Where our DFT code holds a lanthanide's 4f shell in the core, it uses pslibrary's PAW files with an added f projector. That projector was set by agreement with VASP, so a repeat in VASP isn't wholly independent.", "caveats": ["The learned potential treated Dy as Y. DFT has Dy with its 4f shell in the core, so the edges leave out any 4f levels.", "By our own rule, a cell is partly crystallised if its cations' strongest Bragg peak is over half a perfect crystal's. Glassy ones have 0.15 to 0.4 of it, and some lie between.", "The hybrid's gaps of these glasses can miss those of real films by about 2 eV either way. Silica's is 9.9 eV against a measured 8.9 (Afanas'ev and Stesmans, 2000), and MgO's barriers on GaN are 2.3 eV for holes and 0.1 for electrons, against a measured 1.2 and 2.8 (Supardan and colleagues, 2019)."], "percent_of_stacks_with_a_gap": 100.0, "channel_gap_ev": 3.137, "values": {"electron_barrier_ev": 0.366, "hole_barrier_ev": 2.123, "insulator_gap_ev": 5.625, "density_g_cm3": 7.608, "optical_permittivity": 3.649}, "standard_errors_of_sampling": {"electron_barrier_ev": 0.15, "hole_barrier_ev": 0.15, "insulator_gap_ev": 0.075, "density_g_cm3": 0.041, "optical_permittivity": 0.013}, "partly_crystallised_but_counted_with_the_rest": {"stacks": "1 of 10", "cells_of_the_glass": "0 of 6"}, "definitions": "The barrier for holes is the channel's valence edge less the insulator's, and that for electrons is the insulator's conduction edge less the channel's. By our own rule, the glass's valence edge passes over one filled level for every 20 anions, which in oxides usually puts it 0.2 to 0.7 eV under the highest, and with nitrogen can put it further. Its conduction edge passes over up to as many empty levels that are spread over fewer than ten atoms.", "run_times": ["r²SCAN and HSE06 on the channel's crystal in our DFT code (8 atoms): 8 s on 16 vCPUs (Intel Xeon).", "melt, quench and vibrations of the glass with PET-MAD, 6 runs (102 atoms): 1,871 to 2,344 s each on 4 vCPUs (AMD EPYC, Intel Xeon).", "r²SCAN relaxation of the glass in our DFT code, 6 runs (102 atoms): 235 to 372 s each on 16 vCPUs (AMD EPYC, Intel Xeon).", "levels of the glass in our DFT code, once with HSE06 and twice with dielectric-dependent PBE0, 6 runs (102 atoms): 291 to 630 s each on 16 vCPUs (AMD EPYC, Intel Xeon).", "melt and quench of the insulator on the channel with PET-MAD, 10 runs (272 atoms): 1,136 to 2,006 s each on 16 vCPUs (AMD EPYC).", "r²SCAN relaxation of the stack in our DFT code, 10 runs (368 atoms): 207 to 500 s each on 16 vCPUs (Intel Xeon)."]}